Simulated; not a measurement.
{"formula": "TlAs2O6", "space_group": "P-31m", "property": "lattice thermal conductivity", "of": {"temperature_K": 300}, "method": {"name": "the phonons' Boltzmann equation with three-phonon, four-phonon and isotope scattering, and wave-like tunnelling between branches, on forces from r²SCAN", "program": "The DFT code, phono3py 4.13 and FourPhonon 1.3, with our own scripts for the force constants", "known_error": "In our test of r²SCAN near 300 K on 44 crystals that are bonded in three dimensions, it lay typically 13% above single crystals' measured values and 50% above polycrystals', and one in ten was off by a factor of 2."}, "notes": ["The crystal is taken as perfectly ordered, and any mixing of its elements on one kind of site, as in a solid solution, would usually lower the conductivity, and greatly if their masses differ widely.", "The conductivity is a mean over directions, for the perfect lattice as it is at 0 K, whether or not that survives to this temperature.", "The force constants were fitted to the forces in 78 randomly displaced supercells, with Born charges found by perturbation theory with r²SCAN.", "The strongest bonds set the cubic forces' share, which says little of a loosely held atom.", "The carriers' medians are weighted by the heat that each mode carries, and that of the free path needn't be the product of the other two. These medians follow whichever modes still carry the heat, so more scattering can raise them.", "The carriers' speed along a direction is only its part that way, and the figures that name no direction are of the mean.", "Branches are counted from the lowest at each wavevector.", "The phonons' mesh has 405 wavevectors, and a listed mode's share of the heat is that of all its equivalent wavevectors together. The modes nearest Γ also stand for the longer waves that the mesh misses, so their shares, and those of the lowest frequencies, depend on the mesh.", "Tunnelling between branches is in the conductivity, and is left out of the shares of the heat and of the medians.", "An element's sites are numbered in the order in which the structure lists them.", "Wavevectors q are in the reciprocal axes of the conventional cell.", "The vibrations are calculated without spin–orbit coupling, which can shift them with such heavy atoms.", "The remaining notes are on the crystal's structure and ground state.", "The gap in r²SCAN is typically 20 to 30% too narrow, by our tests."], "structure": {"cell": {"a": 4.868, "c": 11.154}, "sites": [["Tl", "1a", 0, 0, 0], ["Tl", "1b", 0, 0, 0.5], ["As", "4h", "1/3", "2/3", 0.2201], ["O", "6k", 0.3749, 0, 0.1227], ["O", "6k", 0.3809, 0, 0.6935]], "relaxed_in": "r²SCAN", "starting_structure": "a calculated one from the Open Quantum Materials Database"}, "values": {"conductivity_W_per_m_K": 5.7, "conductivity_by_axis_W_per_m_K": {"a": 8.1, "b": 8.1, "c": 0.87}, "isotopically_pure_conductivity_W_per_m_K": 5.7, "conductivity_in_100_nm_grains_W_per_m_K": 4.8, "conductivity_by_axis_within_one_100_nm_grain_W_per_m_K": {"a": 6.9, "b": 6.9, "c": 0.56}, "frequency_below_which_heat_is_carried_in_100_nm_grains_cm-1": {"50%": 147, "90%": 357}, "percent_of_heat_by_the_lowest_three_branches_in_100_nm_grains": 9, "lattice_thermal_diffusivity_mm2_per_s": 2.5, "isochoric_heat_capacity_MJ_per_m3_K": 2.31, "heat_carriers": {"median_free_path_nm": 14, "median_speed_km_per_s": 2.4, "median_lifetime_ps": 3.8, "percent_of_heat_capacity_that_carries_half_the_heat": 4.7}, "heat_carriers_along_the_best_direction": {"median_speed_km_per_s": 2.1, "median_lifetime_ps": 3.7, "percent_of_heat_capacity_that_carries_half_the_heat": 2.9}, "heat_carriers_along_the_worst_direction": {"median_speed_km_per_s": 1.8, "median_lifetime_ps": 25, "percent_of_heat_capacity_that_carries_half_the_heat": 0.12}, "frequency_below_which_heat_is_carried_cm-1": {"50%": 134, "90%": 351}, "percent_of_heat_by_frequency_cm-1": {"0 to 50": 14, "50 to 100": 22, "100 to 150": 21, "150 to 200": 12, "200 to 250": 13, "250 to 300": 2, "300 to 350": 5, "350 to 400": 6, "over 400": 4}, "percent_of_heat_by_branch": {"1": 6, "2": 5, "3": 2, "4": 5, "5": 10, "6": 5, "7 to 54": 68}, "modes_that_carry_the_most_heat": [{"branch": 5, "at": "q = (1/9, 0, 0)", "equivalent_wavevectors": 6, "frequency_cm-1": 60, "speed_km_per_s": 4.2, "lifetime_ps": 16, "percent_of_heat": 3.0}, {"branch": 2, "at": "q = (1/9, 0, 1/5)", "equivalent_wavevectors": 12, "frequency_cm-1": 29, "speed_km_per_s": 2.1, "lifetime_ps": 28, "percent_of_heat": 2.0}, {"branch": 1, "at": "q = (1/9, 0, 1/5)", "equivalent_wavevectors": 12, "frequency_cm-1": 25, "speed_km_per_s": 2.2, "lifetime_ps": 25, "percent_of_heat": 2.0}, {"branch": 1, "at": "q = (1/9, 0, 0)", "equivalent_wavevectors": 6, "frequency_cm-1": 18, "speed_km_per_s": 2.3, "lifetime_ps": 37, "percent_of_heat": 2.0}, {"branch": 2, "at": "q = (1/9, 0, 0)", "equivalent_wavevectors": 6, "frequency_cm-1": 27, "speed_km_per_s": 2.3, "lifetime_ps": 33, "percent_of_heat": 1.8}, {"branch": 5, "at": "q = (1/9, 0, 1/5)", "equivalent_wavevectors": 12, "frequency_cm-1": 58, "speed_km_per_s": 2.5, "lifetime_ps": 11, "percent_of_heat": 1.2}, {"branch": 8, "at": "q = (1/9, 0, 2/5)", "equivalent_wavevectors": 12, "frequency_cm-1": 94, "speed_km_per_s": 4.6, "lifetime_ps": 4.7, "percent_of_heat": 1.1}, {"branch": 3, "at": "q = (0, 0, 1/5)", "equivalent_wavevectors": 2, "frequency_cm-1": 23, "speed_km_per_s": 3.7, "lifetime_ps": 36, "percent_of_heat": 1.1}], "heat_capacity_weighted_anharmonic_linewidth_percent_of_frequency": 1.5, "cubic_forces_at_classical_thermal_displacements_percent_of_harmonic": 12, "four_phonon_percent_of_heat_carrying_phonons_scattering": 5, "tunnelling_percent_of_conductivity": 6}, "ground_state": {"method": "r²SCAN", "program": "dft", "energy_above_hull_meV_per_atom": 0, "magnetic_order": "none"}, "notes_on_the_results": {"notes": ["The conductivity would be 6% higher without four-phonon scattering, and 3% lower in the relaxation-time approximation.", "Our own correction for the longest sound waves, which phono3py's mesh samples poorly, gives 5% of the conductivity.", "The grains' walls are taken to scatter every phonon. The conductivity in grains includes 0.34 W/(m K) of tunnelling, which was calculated again with the walls' scattering added to the modes' widths. The values by axis within one grain include tunnelling.", "Tunnelling isn't calculated again for the mean values without four-phonon scattering and with one isotope of each element, but is held at 0.34 W/(m K).", "By the fitted force constants, the lowest optical mode at Γ is 40 cm⁻¹, moving the atoms mostly perpendicular to c, with 86% of its kinetic energy on Tl (77% on Tl2); and the lowest mode of the waves that double the cell, at A, is 21 cm⁻¹, moving the atoms mostly perpendicular to c, with 41% of its kinetic energy on As, 32% on Tl (32% on Tl1) and 27% on O (13% on O1 and 13% on O2). Under 40 cm⁻¹ the fit can be off by tens of cm⁻¹, and can hide a weak instability. A mode can be low because its atoms are heavy, so these shares needn't show which atom is held most loosely.", "A separate calculation of its harmonic spectrum, by frozen waves, found no imaginary mode at its own wavevectors."]}, "run_times": {"this_property": ["Drawing of randomly displaced supercells: 2 s on 4 vCPUs (AMD EPYC).", "r²SCAN single point, 82 runs: from 8 s (54 atoms, 2×2×2 k-mesh) to 27 s (90 atoms, 12 k-points) on 16 vCPUs (AMD EPYC), summing to 21 min.", "r²SCAN DFPT permittivity and Born charges with their ground state (18 atoms, 75 k-points, further k-points of its own for the field's response): 50 s on 16 vCPUs (AMD EPYC).", "phono3py and FourPhonon, phonon Boltzmann transport with three-phonon scattering and randomly sampled four-phonon processes, after a fit of force constants to given forces (18 atoms, 405 three-phonon q-points): 4.0 min on 16 vCPUs (AMD EPYC).", "Together these used 6.8 vCPU-hours."]}}